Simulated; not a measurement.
{"formula": "TiRh6Ge", "space_group": "P4/mmm", "property": "orbital make-up of the electronic states", "method": {"name": "r²SCAN, with Löwdin's projections of the states", "program": "our DFT code", "known_error": "In our tests on 61 crystals, our DFT code and VASP agreed within 0.05 eV on a centre and 1 point on a share nine times in ten, but another choice of orbitals often changes a share by 10 to 60% of itself, and typically moves a centre by 0.1 eV, or by 0.3 for an early metal's d and 0.7 for a metal's p."}, "notes": ["Our DFT code projects the states on free atoms' orbitals, made orthogonal by Löwdin's method, and our own script averages over energy, so counts and shares are approximate.", "A shell's centre is the mean energy of the middle 80% of its filled states, over all its element's atoms, and its marks are the means around their 10% and 90% points. Its count includes its share of the bonds, so a formally empty shell has one too.", "Energies are from the Fermi level, and states are counted down to −12 eV, or −17 for Ti 3d, Ge 4s and Ge 4p. A shell may have gaps between its marks, so its centre is a mean and needn't be a level. Weight in a distant band can pull a mark far out, and the centre too.", "Densities of states are of both spins, and are converged to about 5%, except beside narrow peaks and in dips. Those at the Fermi level are averaged over about 0.1 eV, so beside a steep edge they take in its tail.", "The rest of the states lies in shells that aren't named, such as most elements' outer s, or in no orbital, as between the atoms. Most metals' empty p shells aren't projected on, so their neighbours' counts and shares take in part of that weight."], "values": {"filled_shells": {"Ti 3d": {"electrons_per_atom": 2.7, "centre_eV": -2.41, "lower_mark_eV": -4.9, "upper_mark_eV": -0.7}, "Rh 4d": {"electrons_per_atom": 8.2, "centre_eV": -2.81, "lower_mark_eV": -5.0, "upper_mark_eV": -0.7}, "Ge 4s": {"electrons_per_atom": 1.5, "centre_eV": -9.11, "lower_mark_eV": -10.6, "upper_mark_eV": -1.2}, "Ge 4p": {"electrons_per_atom": 2.6, "centre_eV": -4.68, "lower_mark_eV": -6.3, "upper_mark_eV": -1.7}}, "states_at_the_fermi_level_per_eV_per_atom": 0.55, "mean_states_per_eV_per_atom_in_ranges_from_the_fermi_level": {"−1.5 to 0 eV": 1.29, "−0.3 to 0 eV": 0.64, "0 to 0.3 eV": 0.51, "0 to 1.5 eV": 0.58}, "shares_at_the_fermi_level_percent": {"Rh 4d": 80, "Ti 3d": 5, "Ge 4p": 2, "Ge 4s": 1, "the rest": 11}, "states_at_the_fermi_level_per_eV_per_atom_of_its_element": {"Ti 3d": 0.24, "Rh 4d": 0.58, "Ge 4s": 0.057, "Ge 4p": 0.096}}, "structure": {"cell": {"a": 5.406, "c": 3.8}, "sites": [["Ti", "1a", 0, 0, 0], ["Rh", "2f", 0, 0.5, 0], ["Rh", "4k", 0.251, 0.251, 0.5], ["Ge", "1c", 0.5, 0.5, 0]], "relaxed_in": "r²SCAN", "starting_structure": "a calculated one from the Alexandria database"}, "ground_state": {"method": "r²SCAN", "program": "our DFT code", "energy_above_hull_meV_per_atom": 42, "magnetic_order": "none"}, "notes_on_the_results": {"notes": ["Within 1.5 eV of the Fermi level the density of states, per eV and atom and averaged over about 0.1 eV, is highest (1.92) at −0.95 eV. It stays above half of that from −2.18 to −0.33 eV, which reaches beyond those 1.5 eV. Within 1.5 eV of the Fermi level it is lowest (0.40) at +1.15 eV."]}, "run_times": {"this_property": ["Our DFT code, r²SCAN single point with density of states (8 atoms, 441 k-points, 2,448-point k-mesh for the density of states): 49 s on 4 vCPUs (AMD EPYC)."]}}